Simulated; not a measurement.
{"formula": "Ca3Zn3Ga8", "space_group": "Immm", "property": "optical response and colour of a metal", "method": {"name": "r²SCAN", "program": "dft", "known_error": "In our tests on 21 metals, its reflectance near 633 nm missed the measured one by 4 percentage points in the median, but by 19 to 28 in copper, TiN and AuAl₂, and in an earlier test by 38 in VN."}, "notes": ["The spectrum is that of independent particles, without local fields or spin–orbit coupling. The free electrons' damping isn't calculated, but taken as 0.1 eV. The transitions between bands are smeared by 0.1 eV, and their lifetimes, which would smooth peaks and dips, are left out.", "A reflectance is a flat surface's at normal incidence, and the colour is that of its mirror reflection in daylight. They and ε are means over polarisations. The film is free-standing and has that mean ε, and the sunlight is AM1.5G. The sphere is far smaller than the wavelength, and a value for a range is a mean over photon energy. The dip is the lowest clear local minimum from 390 to 750 nm, and its place is only rough.", "The lowest plasmon is taken as the first energy at which ε₁ rises through zero with an ε₂ under 2, or under 5 if that zero is sharp. The strongest peak of energy loss can lie far higher. Over 8 eV ε₁ often grazes zero, so the plasmon can be many eV wide, and another zero could have counted. Its energy hasn't been tested against measurement."], "structure": {"cell": {"a": 4.292, "b": 9.635, "c": 12.728}, "sites": [["Ca", "2a", 0, 0, 0], ["Ca", "4i", 0, 0, 0.3019], ["Zn", "2d", 0.5, 0, 0.5], ["Zn", "4h", 0, 0.188, 0.5], ["Ga", "8l", 0, 0.2828, 0.1432], ["Ga", "8l", 0, 0.3667, 0.3447]], "relaxed_in": "r²SCAN", "starting_structure": "a calculated one from the Alexandria database"}, "values": {"unscreened_plasma_energy_of_free_electrons_eV": 4.32, "least_unscreened_plasma_energy_over_polarisations_eV": 3.45, "polarisation_of_plasmon_and_onset": "along c", "lowest_plasmon_eV": 13.48, "interband_onset_eV": null, "reflectance_percent": {"450 nm": 65, "550 nm": 64, "633 nm": 62, "650 nm": 61}, "permittivity_at_633_nm": {"ε1": -0.72, "ε2": 32}, "dip_in_reflectance": {"wavelength_nm": 670, "reflectance_percent": 61}, "interband_ε2": {"0.5 eV": 81, "0.75 eV": 44, "1 eV": 33, "1.25 eV": 35, "1.5 eV": 34, "2 eV": 32, "3 eV": 19, "5 eV": 5.1}, "plasmonic_quality_−ε1/ε2_at_633_nm": 0.02, "colour_CIELAB": {"L*": 84, "a*": -1, "b*": 0, "C*": 1}, "sunlight_absorbed_by_an_opaque_piece_percent": 35, "daylight_through_a_10_nm_film_percent": 14, "width_of_hyperbolic_range_eV": 0.0, "absorption_of_a_small_sphere_in_water_um2_per_um3": {"400 to 700 nm": 10, "700 to 1350 nm": 4.2}, "mean_interband_ε2_from_800_to_2500_nm": 41}, "ground_state": {"method": "r²SCAN", "program": "dft", "energy_above_hull_meV_per_atom": 46, "magnetic_order": "none"}, "notes_on_the_results": {"notes": ["The free electrons' plasma energy is 4.32 eV (4.6 along a, 3.4 along b and 4.8 along c). The plasmon is given for light polarised along c, where the crystal conducts best. That polarisation's ε₁ first rises through zero at 1.27 eV, but with an ε₂ of 26 that is too damped to count as a plasmon. The lowest zero that is sharp, or has little loss, is the plasmon at 13.48 eV.", "For light polarised along c, the ε₂ of the transitions between bands is already over 1 at 0.3 eV, the lowest energy that is looked at, so no onset is given. A clear window, in which it stays under 1 just above the plasmon, is looked for only where the plasmon lies under 5 eV.", "At 633 nm, by axis, ε is 9.0 + 33i along a, −1.4 + 28i along b and −9.8 + 35i along c. Depending on the polarisation, it reflects 58% along a, 60% along b and 67% along c, a contrast of 9 points.", "The absorption of a small sphere of it in water has no strong, clear peak between 0.5 and 5 eV, but rises to 85 μm² per μm³ by 5 eV. The sphere's plasmon needs ε₁ near −3.5 and a small ε₂.", "From 0.73 eV to 2.15 eV, ε₁ is negative for one polarisation and positive for another. But to count as hyperbolic it has to be larger in size than ε₂ in both, and no such range is 0.05 eV wide. Within that stretch it comes nearest at 1.04 eV, where ε is −11 + 30i along a, 18 + 46i along b and −17 + 29i along c."]}, "run_times": {"this_property": ["r²SCAN single point with independent-particle optics (14 atoms, 288 k-points, 144-point k-mesh for the optics, 178 bands, k·p interpolation between the k-points): 47 s on 16 vCPUs (AMD EPYC)."]}}